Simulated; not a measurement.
{"formula": "K2CoPd2O6", "space_group": "C2/m", "property": "band gap", "method": {"name": "HSE06, without phonons or spin–orbit coupling", "program": "dft", "known_error": "In our tests on 44 magnetic insulators of 3d metals, HSE06 missed the measured gap, mostly an edge of absorption, by 0.7 eV on average, and was usually too wide."}, "notes": ["The least direct gap is taken within one spin.", "HSE06's band edges were sought on its k-mesh, at points where the ground state's bands lie at or near their edges, and where its own levels pointed to a narrower gap. So a place that symmetry doesn't fix is usually taken from those bands, and is only rough.", "Coordinates of k are in the reciprocal axes of the conventional cell.", "The remaining notes are on the crystal's structure and ground state.", "r²SCAN+U can choose the wrong magnetic order, or give one to a crystal that really has none."], "caution": "The crystal's structure or ground state is in some doubt; see the notes after the results.", "structure": {"cell": {"a": 5.321, "b": 9.266, "c": 6.297, "beta": 105.81}, "sites": [["K", "4g", 0, 0.1644, 0], ["Co", "2c", 0, 0, 0.5], ["Pd", "4h", 0, 0.334, 0.5], ["O", "4i", 0.2894, 0, 0.3301], ["O", "8j", 0.2256, 0.1725, 0.6684]], "relaxed_in": "r²SCAN+U (U = 2.3 eV on Co)", "starting_structure": "a calculated one from the Alexandria database"}, "values": {"band_gap_eV": 2.12, "gap_type": "indirect", "valence_top_at": "Γ", "conduction_bottom_at": "near k = (0.65, 0, −0.38)", "least_direct_gap_eV": 2.25, "least_direct_gap_at": "near k = (0.71, 0, −0.3)", "sizes_of_the_largest_moments_within_atomic_spheres_μB": {"Co": 2.63}}, "ground_state": {"method": "r²SCAN+U", "program": "dft", "energy_above_hull_meV_per_atom": 0, "band_gap_eV": 1.29, "magnetic_order": "ferromagnetic", "kind_of_order_is_decided_in_this_method": false}, "notes_on_the_results": {"notes": ["Both edges belong to the minority spin.", "The remaining notes are on the crystal's structure and ground state.", "The magnetic order is undecided, since the lowest states are too close to rank with confidence."]}, "run_times": {"this_property": ["HSE06 single point with band energies (11 atoms, 48 k-points, bands at 7 k-points, spin-polarised): 64 s on 16 vCPUs (Intel Xeon)."]}}